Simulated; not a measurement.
{"defect": "a vacancy of O", "passivant": "F", "place": "0.6 Å into the amorphous SiO₂ from interface 2, the C face, (000-1), of 4H-SiC under nitrided SiO₂", "stack": "nitrided SiO₂ on the polar faces of 4H-SiC", "series": ["the passivants of one O vacancy (at O233, a vacancy of O) in a stack of nitrided SiO₂ on the polar faces of 4H-SiC, by the passivant"], "model": "The clean cell has 283 atoms and is 11.1 × 11.1 Å in the plane. It repeats 15 Å of 4H-SiC and 12 Å of amorphous SiO₂, with no vacuum. In the plane the 4H-SiC has r²SCAN's lattice constant (a = 3.078 Å). The film is one small, fully bonded network of about 2.3 g/cm³, which stands in for the glass. It has five N atoms near interface 1, but its band edges and permittivity are taken as the pure oxide's. Interface 1 has six Si–O and five Si–N bonds to the film, with one C adatom on three Si. Interface 2 has three C–Si and three C–O bonds to the film, with eight threefold N atoms in place of C. The cell is one of 48 networks that were annealed by switching bonds under a model of springs, with three H atoms on chosen sorts of site. The learned potential PET-MAD relaxed the lowest, and r²SCAN chose among eight for a low energy, a clean gap, a small field in the channel and a usual density. The cell was aged until 47 anneals and pushes with PET-MAD proposed nothing that r²SCAN put 0.01 eV lower. r²SCAN then relaxed its atoms and its period. A real interface has many local structures, and this is only one.", "method": "Plane-wave PAW DFT in our DFT code, with waves that fade out about a cutoff of 510 eV and end at 561, the one k-point (¼, ¼, ¼) and 0.01 eV of Gaussian smearing. The meta-GGA r²SCAN and the screened hybrid HSE06 each relaxed all the atoms, at a fixed lattice. The learned potential PET-MAD, which knows no charge, relaxed 48 starts of the bare defect and 46 with the passivant, and proposed their forms. Rough neutral single points, and then the relaxed states' orbitals, suggested which charges could be stable with the Fermi level between about -1.6 and 4.7 eV on HSE06's scale below. No charge past ±4 was tried, nor past ±2 in a cell that differs from the clean one only by an O atom or an added H. r²SCAN relaxed the likeliest forms, and any that were built by rule, with the charge +2, +1, 0, −1 or −2 when bare and +1, 0 or −1 with the passivant. In each charge that the bare defect or the passivated one held, it also relaxed any new form among the lowest two that another learned potential found from those forms and 32 or more distortions. For the bare and the passivated defect that search had two rounds, whose starts and forms are counted together, repeats included. The second had more and other distortions, and handed up to twice as many forms to r²SCAN. HSE06 relaxed the lowest of them, and further starts. Each charge's lowest state was then solved again with a free spin and a search for lower electronic states. A charge counts only if it stays at the defect, and its periodic images are removed by this study's own solution of Komsa and Pasquarello's model for layered dielectrics. The single points are only of the charges that HSE06 holds. So small a cell can't show a shallow level. A layer's band edges are calculated apart, in the same functional on a k-mesh, and lined up by the potential at its inner atoms. They are the bulk material's, and lack a thin layer's confinement, though a monolayer's are those of the lone sheet. A crystal's have r²SCAN's shift from spin–orbit coupling, which nothing else has, and a glass's lie in the tails of its bands. No energy has vibrations or temperature.", "known_errors": "Against 10 measured activation energies of H₂'s reaction with dangling bonds and of the H's loss, with zero-point terms, HSE06 was 0.35 eV off on average (16% of their size). That missed our marks, but beat predicting no change between like cases. The others' mean misses were: HISS 0.36 eV (17%), r²SCAN 0.39 eV (18%). At the Si and Ge of a channel, its barriers counted from H₂ in the gas were on average 0.33 eV too low (21%), and its energies to free an H atom 0.48 eV too high (18%). Some of the measured barriers count from H₂ dissolved in the oxide, which could move that first error by 0.1 eV (6%) either way. Those are all in Si, SiGe, SiC or SiO₂, and no other material's, passivant's or step's energy was checked. r²SCAN's anharmonic X–H stretches were on average 2.6% from 12 measured ones, some of them on free surfaces. That failed our check, as it did no better between like cases than predicting no change. Against 10 measured levels of dangling bonds at Si and SiC under SiO₂, HSE06 was 0.58 eV off on average (28% of the gap). That failed our check, as it did no better between like cases than predicting no change. On Si its +1/0 levels were on average 0.31 eV too low (28%), and its 0/−1 levels 0.13 eV too high (12%). On SiC those of a C adatom over a second-layer C, which may not be the measured centre, were 2.01 eV too high (62%). On the hollow site, which was tried afterwards, its +1/0 level was 0.43 eV too low (13%), and its 0/−1 level 0.92 eV too high (28%). Against 46 measured levels of main-group defects in bulk crystals, placed in the middle of such stacks' channels, HSE06 gave a value for 43, and was 0.13 eV off on average (7% of the gap). That missed our marks, but beat predicting no change between like cases. Against 24 measured levels of transition metals placed likewise, HSE06 was 0.18 eV off on average (13% of the gap). That passed our check. Against 9 measured levels in insulators, which are less surely assigned, HSE06 gave a value for 7, and was 0.54 eV off on average (8% of the insulator's calculated gap), mostly too low. That missed our marks, but beat predicting no change between like cases. Against 36 measured valence offsets at insulators, HSE06 was 0.73 eV off on average (36% of their size), mostly too low. That missed our marks, but beat predicting no change between like cases. HSE06's isotropic hyperfine couplings were a median of 22% from 9 measured ones. That missed our marks, but beat predicting no change between like cases. A 4×4 k-mesh moved r²SCAN's formation energies of seven defects by up to 0.03 eV (about 1%) in a stack on Si that is 12 Å wide, and a Si vacancy's by 0.18 eV (about 5%) in one of 11 Å. The search for forms had one round unless the method says two, and it can miss a lower one, above all in a glass. After one round, a harder search put some charge over 0.1 eV lower in r²SCAN in 18 of 70 random defects, by 0.55 eV on average (19% of those formation energies) and up to 1.3. After two, a third round did so in 8 of 50 others, by 0.47 eV on average (23% of those formation energies) and up to 1.0. A state with fewer than two unpaired electrons had our DFT code's light search for lower electronic states, and its standard one lowered none of 180 such states. In 139 defects, VASP's r²SCAN levels on the same structures differed by 0.02 eV on average (0.8% of the first layer's HSE06 gap). In 73 cases drawn at random, a wider search from another seed found a passivated form over 0.1 eV lower in r²SCAN for 21, by up to 3.44 eV (74% of its binding energy). In 69 cases, VASP's r²SCAN binding energy on the same structures differed by 0.03 eV on average (0.5%).", "notes": ["The lone interstitial: In HSE06's charge +1 it brings the new bonds Si81–F284 and C96–F284. In HSE06's charge −1 it brings the new bonds Si106–F284, Si109–F284 and Si116–F284.", "At a level outside the gap of 4H-SiC, one of the two charges would in time give its carrier to those bands. It stays at the defect here, since this thin cell's gap is wider or its own atoms hold it.", "Bare: The defect may have further levels in its own layer's wider gap, since a charge whose orbital lies in the bands of 4H-SiC can't be kept on it here.", "With the passivant: The defect may have further levels in its own layer's wider gap, since a charge whose orbital lies in the bands of 4H-SiC can't be kept on it here.", "With the passivant: In charge 0 it lies 2.6 Å into the amorphous SiO₂ from interface 2, the C face, (000-1), of 4H-SiC under nitrided SiO₂.", "With the passivant: In charge −1 it lies 2.6 Å into the amorphous SiO₂ from interface 2, the C face, (000-1), of 4H-SiC under nitrided SiO₂.", "The interstitial F that some binding energies count from isn't at the named place in every charge. In HSE06 its charge −1 lies 5.1 Å into the 4H-SiC."], "conventions": "Edges, levels and orbitals count from each functional's own valence edge of 4H-SiC, where that layer comes nearest to the bare defect, though a lone interstitial inside that layer counts from the edge at its own place. A built-in field makes that edge vary with depth, which moves any energy that changes the charge. A binding energy is what it takes to remove the passivant, and a reaction energy is negative where passivation gives energy off. An energy at an edge or at mid-gap has the Fermi level there in 4H-SiC, and each defect in its lowest held charge. Atoms keep their numbers in the clean stack, added ones follow those, and z runs across the layers. Each near atom is at its periodic image nearest the defect, so a bond may cross the cell's edge. An IAO charge is an atom's charge in our DFT code's intrinsic atomic orbitals.", "band_edges_eV": {"HSE06": {"4H-SiC": {"valence": 0.0, "conduction": 3.13}, "amorphous SiO₂": {"valence": -2.27, "conduction": 5.2}}, "HISS": {"4H-SiC": {"valence": 0.0, "conduction": 3.67}, "amorphous SiO₂": {"valence": -2.63, "conduction": 5.92}}, "TASK": {"4H-SiC": {"valence": 0.0, "conduction": 2.96}, "amorphous SiO₂": {"valence": -2.09, "conduction": 6.4}}, "r²SCAN": {"4H-SiC": {"valence": 0.0, "conduction": 2.6}, "amorphous SiO₂": {"valence": -1.84, "conduction": 4.52}}, "G₀W₀ from HSE06, in the bulk crystal, on HSE06's scale, with no like correction to the defect's levels": {"known_error": "G₀W₀'s edges aren't shown to be better than the hybrids'. It has no vertex terms or vibrations, its gap of Si is 1.41 eV, or 26% over the 1.12 measured at room temperature, and a start from r²SCAN made seven crystals' gaps 6 to 15% narrower.", "4H-SiC": {"valence": -0.68, "conduction": 3.01}}}, "binding_energy_eV": {"against a free F atom": {"with both in charge 0": {"HSE06": 3.42, "HISS": 3.69, "r²SCAN": 3.68}, "with both in charge −1": {"HSE06": 7.0, "HISS": 7.18}, "at the valence edge": {"HSE06": 3.42, "HISS": 3.8, "r²SCAN": 3.68}, "at mid-gap": {"HSE06": 3.42, "HISS": 3.69, "r²SCAN": 3.79}, "at the conduction edge": {"HSE06": 4.95, "HISS": 5.34, "r²SCAN": 5.09}}, "against interstitial F, as found at one place 7.3 Å into the 4H-SiC": {"at the valence edge, where HSE06 gives that the charge +1": {"HSE06": 3.26, "r²SCAN": 3.7}, "at mid-gap, where HSE06 gives that the charge −1": {"HSE06": 3.76, "r²SCAN": 3.75}, "at the conduction edge, where HSE06 gives that the charge −1": {"HSE06": 3.72, "r²SCAN": 3.75}}}, "reaction_energy_at_mid-gap_eV": {"exchanging atoms with F₂ molecules": {"HSE06": -2.64, "HISS": -3.04, "r²SCAN": -2.93}, "from HF, giving off 1/2 H₂": {"HSE06": 0.27, "HISS": 0.0, "r²SCAN": -0.11}}, "effect on the gap of 4H-SiC": {"bare, it is neutral across the gap; with the passivant, it has a deep level in the gap": ["HSE06", "HISS", "TASK", "r²SCAN"]}, "lowest_held_charges_as_the_Fermi_level_rises_through_that_gap": {"bare": {"HSE06": ["0"], "HISS": ["0"], "TASK": ["0"], "r²SCAN": ["0"]}, "passivated": {"HSE06": ["0", "−1"], "HISS": ["+1", "0", "−1"], "TASK": ["0", "−1"], "r²SCAN": ["0", "−1"]}}, "charge_transition_levels_eV": {"bare": {"0/−1, which are never the lowest together in HSE06": {"HSE06": 5.18, "HISS": 5.51, "TASK": 5.07}, "0/−2": {"HSE06": 4.41, "HISS": 4.84, "TASK": 4.34, "r²SCAN": 3.94}, "−1/−2, which are never the lowest together in HSE06": {"HSE06": 3.64, "HISS": 4.17, "TASK": 3.62}}, "passivated": {"+1/0": {"HSE06": -0.11, "HISS": 0.12, "TASK": -1.12, "r²SCAN": -0.54}, "0/−1": {"HSE06": 1.6, "HISS": 2.02, "TASK": 1.18, "r²SCAN": 1.2}}}, "agreement_of_the_functionals": {"spread_of_the_binding_energy_at_mid-gap": "0.37 eV, or 11% of HSE06's binding energy", "all_give_the_reaction_with_the_elements_one_sign": true}, "bare_at_mid-gap_in_HSE06": [{"charge": "0", "net_spin_moment_mu_B": 0, "atoms": [{"atom": "C10", "bonds_angstrom": {"Si23": 1.941, "Si28": 1.953, "Si26": 1.958, "Si192": 1.962}, "bond_angles_degrees": [103.3, 105.6, 107.1, 107.8, 108.0, 124.1], "iao_charge": -1.06, "iao_charge_in_the_clean_stack": -0.55}, {"atom": "Si192", "bonds_angstrom": {"O230": 1.619, "O242": 1.639, "O283": 1.64, "C10": 1.962}, "bond_angles_degrees": [104.0, 105.4, 108.0, 108.0, 113.9, 117.2], "iao_charge": 1.66, "iao_charge_in_the_clean_stack": 1.82}], "distances_across_the_defect_angstrom": {"C10–Si192": 1.96}, "new_bonds_angstrom": {"C10–Si192": 1.96}, "largest_move_of_a_host_atom_angstrom": {"within 5 Å": 0.9, "beyond": 0.29}, "included_correction_for_periodic_images_eV": 0.0}], "passivated_in_HSE06": [{"charge": "+1", "net_spin_moment_mu_B": 0, "atoms": [{"atom": "F284", "bonds_angstrom": {"Si192": 1.683, "C10": 1.699}, "bond_angles_degrees": [142.7], "iao_charge": -0.36}, {"atom": "C10", "bonds_angstrom": {"F284": 1.699, "Si28": 1.924, "Si26": 1.947, "Si23": 1.949}, "bond_angles_degrees": [97.3, 101.2, 112.4, 114.0, 114.8, 115.5], "iao_charge": -0.5, "iao_charge_in_the_clean_stack": -0.55}, {"atom": "Si192", "bonds_angstrom": {"O230": 1.578, "O283": 1.583, "O242": 1.595, "F284": 1.683}, "bond_angles_degrees": [101.0, 101.4, 105.4, 113.9, 115.2, 117.0], "iao_charge": 1.88, "iao_charge_in_the_clean_stack": 1.82}], "distances_across_the_defect_angstrom": {"C10–Si192": 3.2}, "new_bonds_angstrom": {"C10–F284": 1.7, "Si192–F284": 1.68}, "largest_move_of_a_host_atom_angstrom": {"within 5 Å": 0.19, "beyond": 0.03}, "localised_orbitals": [{"eV": 2.05, "spin": "both", "filling": 0.0, "share_on_the_near_atoms": 0.81, "largest_shares": {"C10": 0.48, "F284": 0.15}}], "included_correction_for_periodic_images_eV": 0.13}, {"charge": "0", "net_spin_moment_mu_B": 1, "atoms": [{"atom": "F284", "bonds_angstrom": {"Si192": 1.584}, "iao_charge": -0.54}, {"atom": "C10", "bonds_angstrom": {"Si28": 1.864, "Si26": 1.878, "Si23": 1.896}, "bond_angles_degrees": [113.2, 114.8, 115.6], "iao_charge": -0.81, "iao_charge_in_the_clean_stack": -0.55}, {"atom": "Si192", "bonds_angstrom": {"F284": 1.584, "O230": 1.592, "O283": 1.615, "O242": 1.621}, "bond_angles_degrees": [107.5, 108.7, 109.1, 109.5, 110.2, 111.8], "iao_charge": 1.88, "iao_charge_in_the_clean_stack": 1.82}], "distances_across_the_defect_angstrom": {"C10–Si192": 4.04}, "new_bonds_angstrom": {"Si192–F284": 1.58}, "largest_move_of_a_host_atom_angstrom": {"within 5 Å": 1.03, "beyond": 0.12}, "hirshfeld_spins": {"C10": 0.64}, "hyperfine_couplings_MHz": [{"atom": "C10", "isotope": "C-13", "isotropic": 105.9, "principal_values": [38.8, 39.0, 239.8]}, {"atom": "Si28", "isotope": "Si-29", "isotropic": 38.3, "principal_values": [35.9, 38.2, 40.8]}, {"atom": "Si23", "isotope": "Si-29", "isotropic": 37.7, "principal_values": [35.9, 37.3, 39.9]}, {"atom": "Si26", "isotope": "Si-29", "isotropic": 36.2, "principal_values": [34.0, 36.4, 38.4]}], "localised_orbitals": [{"eV": 2.13, "spin": "down", "filling": 0.0, "share_on_the_near_atoms": 0.76, "largest_shares": {"C10": 0.58}}], "included_correction_for_periodic_images_eV": 0.0, "near_atoms_angstrom": {"Si192": [-0.37, -0.05, -0.41], "O230": [1.2, -0.29, -0.31], "O242": [-0.77, 1.37, 0.26], "O283": [-1.2, -1.23, 0.32], "F284": [-0.75, -0.03, -1.95], "Si206": [2.4, 0.72, -0.67], "Si198": [-2.27, -2.28, -0.32], "O281": [-3.08, 1.01, -0.75], "O271": [3.34, 0.79, 0.62], "C10": [0.48, 0.36, 3.51], "O227": [1.1, -2.51, -2.35], "O228": [-1.5, -2.9, -1.59], "O279": [0.82, 2.64, -3.12], "Si216": [-0.29, -3.32, -2.55], "Si23": [0.01, -1.41, 3.98], "Si26": [-0.81, 1.66, 3.92], "N9": [1.26, -2.59, 3.56], "Si28": [2.22, 0.88, 3.97], "N14": [3.42, -0.38, 3.6]}}, {"charge": "−1", "net_spin_moment_mu_B": 0, "atoms": [{"atom": "F284", "bonds_angstrom": {"Si192": 1.591}, "iao_charge": -0.55}, {"atom": "C10", "bonds_angstrom": {"Si28": 1.806, "Si26": 1.819, "Si23": 1.831}, "bond_angles_degrees": [110.3, 112.0, 112.7], "iao_charge": -1.19, "iao_charge_in_the_clean_stack": -0.55}, {"atom": "Si192", "bonds_angstrom": {"O230": 1.591, "F284": 1.591, "O283": 1.614, "O242": 1.615}, "bond_angles_degrees": [106.2, 107.4, 108.3, 110.5, 111.5, 112.6], "iao_charge": 1.88, "iao_charge_in_the_clean_stack": 1.82}], "distances_across_the_defect_angstrom": {"C10–Si192": 3.9}, "new_bonds_angstrom": {"Si192–F284": 1.59}, "largest_move_of_a_host_atom_angstrom": {"within 5 Å": 1.02, "beyond": 0.1}, "localised_orbitals": [{"eV": 1.33, "spin": "both", "filling": 1.0, "share_on_the_near_atoms": 0.74, "largest_shares": {"C10": 0.57}}], "included_correction_for_periodic_images_eV": 0.01}], "higher_forms_with_the_passivant": {"charge 0": {"r²SCAN": [{"eV_higher": 0.33, "net_spin_moment_mu_B": 1, "new_bonds_angstrom": {"Si192–F284": 1.58}}, {"eV_higher": 3.21, "net_spin_moment_mu_B": 1, "new_bonds_angstrom": {"C10–F284": 1.42}}]}, "charge −1": {"r²SCAN": [{"eV_higher": 0.62, "net_spin_moment_mu_B": 0, "new_bonds_angstrom": {"C10–Si192": 1.96, "Si216–F284": 1.67}}, {"eV_higher": 0.67, "net_spin_moment_mu_B": 0, "new_bonds_angstrom": {"Si192–F284": 1.58}}, {"eV_higher": 1.15, "net_spin_moment_mu_B": 0, "new_bonds_angstrom": {"C10–Si192": 1.98, "Si198–F284": 1.73}}]}}, "run_times": ["r²SCAN relaxation in our DFT code, 26 runs (282 to 284 atoms): 42 to 916 s each on 16 vCPUs (AMD EPYC, AMD EPYC 9755, AMD EPYC 9R45, Intel Xeon, Intel Xeon 6975P-C).", "search of the defect's forms with the learned potential PET-MAD, 6 runs (282 to 284 atoms): 353 to 652 s each on 16 vCPUs (AMD EPYC, Intel Xeon).", "r²SCAN single point with a search for lower states in our DFT code, 7 runs (282 to 284 atoms): 96 to 334 s each on 16 vCPUs (AMD EPYC, AMD EPYC 9755, Intel Xeon).", "r²SCAN rough single points on the proposed forms in our DFT code, 10 runs (282 to 284 atoms): 20 to 287 s each on 16 vCPUs (AMD EPYC, AMD EPYC 9755, Intel Xeon, Intel Xeon 6975P-C).", "relaxations with a learned potential, and not DFT, 16 runs (282 to 284 atoms): 6 to 17 s each on one shared H100.", "HSE06 relaxation in our DFT code, 9 runs (282 to 284 atoms): 272 to 2,080 s each on 16 vCPUs (AMD EPYC, Intel Xeon).", "HSE06 single point with a search for lower states in our DFT code, 7 runs (283 to 284 atoms): 31 to 44 s each on one H100.", "HSE06 single point with a search for lower states in our DFT code, 3 runs (282 atoms): 889 to 2,050 s each on 32 vCPUs (AMD EPYC 9755, Intel Xeon).", "HISS single point with a search for lower states in our DFT code, 6 runs (282 to 283 atoms): 46 to 63 s each on one H100.", "HISS single point with a search for lower states in our DFT code (283 atoms): 56 s on one H200.", "TASK single point with a search for lower states in our DFT code, 6 runs (282 to 283 atoms): 11 to 14 s each on one H100.", "TASK single point with a search for lower states in our DFT code (283 atoms): 86 s on 16 vCPUs (AMD EPYC).", "r²SCAN relaxation in our DFT code, 22 runs (283 to 284 atoms): 10 to 22 s each on one H100.", "r²SCAN single point with a search for lower states in our DFT code, 6 runs (283 atoms): 15 to 24 s each on one H100.", "HSE06 relaxation in our DFT code, 3 runs (283 atoms): 18 to 24 s each on one H100."]}